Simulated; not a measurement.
{"material": "amorphous Si₆₁B₃₂Zn₇ oxide", "nominal_atomic_percent": {"B": 11.55, "O": 63.9, "Si": 22.02, "Zn": 2.53}, "how_its_cells_were_made": "The learned potential PET-MAD-S 1.6 cooled 6 melts of about 101 atoms (starting temperature 4000 to 4500 K) at 110 to 120 K/ps, with its pressure corrected to DFT's, to 45% of their starting temperature, and then to 300 K in a few ps. VASP, in r²SCAN+rVV10 without spin, then relaxed each glass's atoms and volume at 0 K. Springs kept the hot anions from pairing. So fast a quench leaves more disorder than a real glass has, and the composition may really crystallise or unmix.", "cell": "Number 4 of 6. One cell's values scatter about the glass's.", "atoms_in_the_cell": {"B": 10, "O": 62, "Si": 22, "Zn": 3}, "structure": {"method": "A learned potential's quench, last relaxed in r²SCAN+rVV10 by our DFT code.", "cubic_cell_side_angstrom": 11.308, "positions_angstrom": {"B": [[0.95, 6.49, 9.47], [6.34, 11.27, 6.51], [7.3, 6.52, 4.33], [0.14, 11.07, 11.25], [10.86, 3.32, 2.77], [8.53, 10.54, 2.23], [5.16, 10.17, 4.78], [4.93, 3.51, 5.03], [6.12, 9.59, 2.51], [5.55, 9.89, 8.47]], "O": [[2.16, 5.39, 3.72], [8.61, 10.7, 8.43], [6.48, 1.14, 7.1], [4.95, 2.52, 10.68], [9.32, 5.19, 10.32], [0.77, 5.28, 5.97], [4.9, 1.21, 1.77], [6.77, 7.39, 5.23], [0.5, 0.83, 0.7], [2.55, 3.44, 8.74], [4.59, 4.88, 9.61], [4.6, 4.7, 4.51], [6.36, 10.15, 7.35], [6.15, 11.06, 5.19], [0.14, 6.2, 8.4], [9.77, 2.5, 2.8], [4.23, 10.09, 8.4], [5.13, 3.36, 6.39], [6.35, 9.37, 9.46], [2.75, 8.27, 7.24], [0.45, 7.46, 10.34], [9.03, 7.6, 0.95], [4.79, 3.57, 1.81], [7.4, 10.06, 2.78], [6.42, 3.18, 8.66], [9.73, 9.82, 2.29], [11.22, 10.13, 8.34], [2.64, 2.3, 0.63], [5.18, 7.44, 7.32], [0.35, 8.17, 1.52], [10.24, 11.1, 10.58], [0.09, 3.57, 7.89], [6.83, 4.44, 10.92], [0.94, 9.98, 11.11], [2.11, 5.85, 9.74], [5.23, 2.43, 4.24], [5.79, 9.05, 1.35], [11.06, 4.16, 3.82], [7.95, 5.36, 4.73], [0.6, 3.01, 10.46], [3.27, 5.64, 7.43], [0.48, 3.27, 1.76], [2.77, 8.1, 0.28], [8.61, 0.45, 1.62], [1.85, 3.06, 4.92], [8.76, 2.81, 0.36], [4.14, 9.91, 5.68], [11.14, 0.58, 6.33], [8.58, 5.05, 1.54], [7.08, 5.62, 7.16], [9.62, 5.16, 6.8], [1.04, 1.23, 8.63], [3.64, 6.97, 5.16], [7.79, 3.26, 6.38], [9.82, 7.11, 3.11], [5.17, 9.64, 3.55], [7.78, 8.05, 7.6], [2.12, 10.81, 7.03], [7.19, 2.48, 2.52], [7.25, 6.82, 3.0], [9.13, 8.77, 9.62], [4.27, 6.56, 2.6]], "Si": [[8.4, 4.38, 0.04], [3.69, 7.03, 6.75], [7.77, 9.3, 8.62], [3.32, 9.78, 7.06], [5.6, 2.42, 2.68], [8.59, 6.51, 2.17], [3.69, 5.93, 3.89], [1.27, 8.43, 0.19], [11.15, 5.06, 7.26], [10.16, 8.3, 2.02], [5.71, 3.76, 9.98], [6.43, 2.75, 7.12], [4.23, 2.38, 0.81], [1.07, 2.81, 8.93], [0.7, 0.03, 7.57], [3.16, 4.94, 8.88], [8.17, 4.82, 6.25], [1.04, 2.35, 0.57], [6.68, 7.15, 6.84], [8.58, 2.05, 1.8], [1.16, 4.5, 4.59], [9.92, 10.22, 9.28]], "Zn": [[9.63, 7.02, 10.35], [4.27, 7.98, 1.41], [0.75, 1.84, 5.52]]}}, "density": {"method": "The volume that VASP's r²SCAN+rVV10 gave after the learned potential's quench.", "known_error": "It was 4% from the measured density (root mean square) in 45 oxide glasses and dense films.", "g_per_cm3": 2.2}, "thermal_conductivity": {"method": "Calculated by the harmonic theory of Allen and Feldman, in r²SCAN+rVV10 without spin, by our plane-wave PAW DFT code. That relaxed the cell's atoms again at its volume, to 0.003 eV/Å, and found its force constants by perturbation theory, at 500 eV and Γ. They were interpolated to 4×4×4 wavevectors, with the long-ranged forces of the Born charges. A mode's diffusivity sums its couplings to the others by the heat flux, and we gave that sum's delta function a Gaussian's standard deviation of 1.6 meV, which is four spacings of the lower half of the modes. The modes have Bose–Einstein statistics, and the structure is frozen at every temperature. Anharmonicity, the long free paths of sound waves, any electrons' heat and a film's interfaces are left out.", "known_error": "It usually reads low, and it failed its check on films. For about 55 bulk oxide glasses at room temperature, it gave a median 0.8 of the measured value, and 0.65 to 1.1 for eight in ten. About a quarter of those were measured as diffusivities, which we multiplied by our own heat capacities. For 19 oxide and nitride films the median was 0.8 too, but that range was 0.5 to 1.6, and it predicted the changes between one laboratory's films no better than assuming none. In–Zn and In–Ga–Zn oxides read 0.45 to 0.75, and no oxide of Hf or Zr could be checked. Other temperatures are nearly unchecked, and the cold values can be much lower still, as Si₃N₄'s was at 100 K.", "at_300_k_w_per_m_k": 0.68, "along_x_y_and_z_at_300_k_w_per_m_k": [0.779, 0.672, 0.588], "by_temperature_w_per_m_k": {"100 K": 0.354, "150 K": 0.477, "200 K": 0.565, "250 K": 0.63, "300 K": 0.68, "400 K": 0.75, "500 K": 0.797, "600 K": 0.828}}, "dielectric_response": {"method": "Perturbation theory in r²SCAN+rVV10 by our DFT code, on a shifted 2×2×2 mesh, with the ions' part from the harmonic modes at Γ. One soft mode can dominate that part in a cell.", "known_error": "These weren't themselves checked against measurements. In 356 oxide cells both constants were a median 2% above those of a method in VASP, whose static constant erred by about 25% against measured oxides. That one was 1.6 to 1.8 times too high for five of nine films with much La or Zr, and only 0.4 to 0.6 of the four highest measured constants, those of Nb₂O₅, SrTa₂O₆, LaLuO₃ and a bismuth borate.", "electronic_dielectric_constant": 2.15, "static_dielectric_constant": 4.14, "mean_born_charges_e": {"B": 2.2, "O": -1.56, "Si": 3.15, "Zn": 1.81}}, "run_times": ["r²SCAN+rVV10 relaxation, perturbation theory with a field and Allen–Feldman sums in our DFT code (97 atoms): 396 s on 16 vCPUs (AMD EPYC)."]}